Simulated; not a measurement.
{"formula": "Ca10Pt7Ge3", "space_group": "P6_3/mcm", "property": "plasma frequency and Fermi velocity", "method": {"name": "r²SCAN", "program": "The DFT code and BoltzTraP2 26.3.1", "known_error": "In our tests on 28 metals, its plasma frequencies missed the measured ones by 13% in the median and were mostly too high, most of all in the magnets Fe and FeSn, at 1.7 and 2.6 times the measured."}, "notes": ["BoltzTraP2 interpolated the bands from 2366 irreducible k-points. The sums over the Fermi surface are at 300 K, without spin–orbit coupling. The plasma frequency is Drude's, unscreened. All electrons are taken to have one mean free path λ, which isn't calculated. Correlations that make electrons heavier are left out."], "caution": "Some of these results are doubtful; see the notes after them.", "values": {"plasma_frequency_eV": 1.17, "rms_fermi_velocity_1e5_m_per_s": 2.66, "resistivity_times_mean_free_path_1e-16_ohm_m2": 103, "lowest_plasma_frequency_eV": 1.04, "highest_plasma_frequency_eV": 1.38, "resistivity_times_mean_free_path_along_best_axis_1e-16_ohm_m2": 75.5, "resistivity_times_mean_free_path_along_worst_axis_1e-16_ohm_m2": 125}, "structure": {"cell": {"a": 8.792, "c": 13.955}, "sites": [["Ca", "4c", "1/3", "2/3", 0.25], ["Ca", "4d", "1/3", "2/3", 0], ["Ca", "12k", 0.2561, 0, 0.1085], ["Pt", "2a", 0, 0, 0.25], ["Pt", "12k", 0.4151, 0, 0.5906], ["Ge", "6g", 0.7065, 0, 0.25]], "relaxed_in": "r²SCAN", "starting_structure": "a measured one from the Crystallography Open Database"}, "ground_state": {"method": "r²SCAN", "program": "dft", "energy_above_hull_meV_per_atom": 0, "magnetic_order": "none"}, "notes_on_the_results": {"notes": ["The plasma frequency is 1.04 eV in the ab plane and 1.38 along c, with a root mean square of 1.17. On their own k-mesh, these sums have 0.17 states per eV and atom at the Fermi level.", "The resistivity times λ is 125 × 10⁻¹⁶ Ω m² in the ab plane and 75.5 along c, with a harmonic mean of 103.", "In this method it has few carriers, whose number rests on a slight overlap of the bands, so these figures are only rough.", "The remaining notes are on the crystal's structure and ground state.", "The ground state's bands, in r²SCAN, touch or overlap only slightly, and that functional can close a real gap.", "Spin–orbit coupling takes the ground state's density of states at the Fermi level from 0.18 to 0.22 per eV per atom."]}, "run_times": {"this_property": ["r²SCAN single point with band energies, 20 runs (40 atoms, 75 k-points): from 28 s (bands at 18 k-points) to 4.1 min (bands at 336 k-points) on 16 vCPUs, summing to 51 min.", "BoltzTraP2, band interpolation and Boltzmann transport, 7 runs (40 atoms, 14 bands): from 2 s (18 irreducible k-points) to 66 s (2,366 irreducible k-points) on 4 vCPUs (AMD EPYC), summing to 1.7 min.", "Together these used 14 vCPU-hours."]}}